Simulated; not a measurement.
{"film": "amorphous ZrO₂", "guest": "Zn", "method": "Plane-wave PAW DFT in our DFT code, at Γ, in fixed periodic cells with one added atom of the guest. Many starts were proposed by a learned potential, and r²SCAN found every structure here, with a cutoff of 330 eV, coarse grids and a held total spin. Energies are single points at those structures, with a free spin and the program's search for lower electronic states, in r²SCAN, r²SCAN+rVV10 and PBEsol at 570 eV, and in HSE06 and DD-PBE0 at 510 eV. (The cutoffs are smooth, and the program's warnings quote their upper ends, 10% higher.) Another method may prefer another site, spin or path than r²SCAN's. DD-PBE0 is PBE0 with 1/ε∞ of exact exchange, here 0.22. A full shell with a wide gap was tested for a magnetic state only in r²SCAN. There is no spin–orbit coupling, and no thermal or zero-point term. A cell's highest filled and lowest empty Kohn–Sham levels are given where they lie at the guest, shifted for its images, which can put them outside the gap.", "cells": "The film is modelled by 6 periodic cells, with no surface, which were chosen from 12 for a low energy and a wide gap. First the learned potential PET-MAD-S 1.6 quenched them from the melt at a median rate of about 70 K/ps, with springs to keep hot anions from pairing. r²SCAN, in an earlier build of our DFT code, then aged each by keeping whichever of over 100 local disturbances lowered it, and r²SCAN+rVV10 relaxed it to zero stress. This record uses 3 of them.", "check_against_measurements": "We found no measured energy of solution or charge level to check these against. Ten ions' bonds in silica, two silicate glasses and As₂Se₃ were a mean of 3.7% from those in X-ray absorption, and mostly too long, which missed our mark of 3%. The measured ions have compensating charges nearby, which these lack, and six are in a glass of another composition.", "known_errors": "Cells scatter by a median 0.14 eV, and in 10 trials another seed's first search moved the stablest energy by a mean of 0.15 eV (each about 6% of a typical one), and at worst by 0.65 eV. In cells four times as large, 9 energies at charge +1 moved by a mean of 0.02 eV (about 1%), 16 at +2 by 0.10 eV (2%), and 10 at higher charges by 0.25 eV (5%), and at worst by 0.53 eV. About a tenth of charged sites have a potential that is centred away from the guest, and can be further off. VASP's r²SCAN, at the same structures, differed from 21 energies of solution by a mean of 0.04 eV (1.5%). A search twice as hard found a site over 0.1 eV lower for 16 of 81 charges, and ended that much higher for 3. Real films have rarer and deeper sites, and other defects, than a few small cells do, and their density may differ.", "film_alone": {"atoms_in_a_cell": {"O": 72, "Zr": 36}, "density_g_per_cm3": 5.51, "r²SCAN_permittivity_at_Γ_as_a_median_of_three_cells": {"static": 21.48, "optical": 4.61}, "gap_at_Γ_eV": {"r²SCAN": 4.1, "r²SCAN+rVV10": 4.09, "PBEsol": 3.59, "HSE06": 5.17, "DD-PBE0": 5.66}}, "definitions": "An energy of solution is that of moving one atom from its own crystal (hcp Zn, relaxed in each semilocal method on a dense mesh), or from the vacuum, to the lowest site found in a cell. Any electrons go to or from the middle of that method's gap. A real contact sets another Fermi level, and each eV higher adds the charge × 1 eV, so a negative energy needn't mean that the metal dissolves. A charge is the whole cell's, and needn't be the guest's oxidation state. Its images are corrected by Kumagai and Oba's scheme. Charges from 0 to +2 were tried. A learned potential relaxed over 100 starts in a cell, in its voids and its bonds, and at each charge r²SCAN relaxed the lowest few and some others. In cell 1 r²SCAN also started from low sites found there for Cu, Ge and Ru. In cell 2 r²SCAN also started from low sites found there for Sn, Pd and Ni. In cell 3 r²SCAN also started from low sites found there for Ti, Co and Ir. The guest replaces no atom, so a slow reaction with the film could end lower. A charge has values only if r²SCAN leaves no loose electron, hole or spin in the film in at least half of the cells, though the film's own bonds may take up or give a pair of electrons. A level under 0 or over the gap lies in a band. Two of the film's atoms count as bonded up to 0.33 Å over their covalent radii's sum, unless both are Si, Ge, B or P and they share two or more N, O or C neighbours. A bond is listed as broken or made only if their distance also changes by over 0.5 Å, and a metal's contacts with metals, Si or Ge aren't listed.", "stablest_charge_at_mid-gap": {"r²SCAN": "+2", "r²SCAN+rVV10": "+2", "PBEsol": "+2", "HSE06": "+2", "DD-PBE0": "+2"}, "its_mean_energy_of_solution_eV": {"from_its_crystal": {"r²SCAN": -1.37, "r²SCAN+rVV10": -1.52, "PBEsol": -1.11}, "from_the_free_atom": {"r²SCAN": -2.84, "r²SCAN+rVV10": -3.2, "PBEsol": -2.69, "HSE06": -2.85, "DD-PBE0": -2.76}}, "mean_charge_levels_over_the_valence_edge_eV": {"r²SCAN": {"+2/0": 3.48}, "r²SCAN+rVV10": {"+2/0": 3.46}, "PBEsol": {"+2/0": 3.03}, "HSE06": {"+2/0": 4.26}, "DD-PBE0": {"+2/0": 4.46}}, "methods_agree_on": {"the_stablest_charge": true, "the_sign_from_its_crystal": true, "the_sign_from_the_free_atom": true}, "by_charge": {"0": {"mean_from_its_crystal_eV": {"r²SCAN": 1.5, "r²SCAN+rVV10": 1.32, "PBEsol": 1.37}, "mean_from_the_free_atom_eV": {"r²SCAN": 0.02, "r²SCAN+rVV10": -0.36, "PBEsol": -0.21, "HSE06": 0.5, "DD-PBE0": 0.5}, "r²SCAN_lowest_sites": {"cell 1": {"from_its_crystal_eV": 1.71, "film's_bonds_changed": {"broken": {"Zr–O": 2}, "made": {"Zr–O": 3}}, "neighbours_Å": "O 2.24, O 2.27, O 2.29, O 2.44, Zr 2.87, Zr 3.16", "guest's_Bader_charge_e": 0.37, "cell's_moment_μB": 0, "highest_filled_level": {"over_the_film's_valence_edge_eV": 2.01, "share_on_the_guest": 0.36}, "atoms_within_3.6_Å_of_the_guest_xyz": "O 1.39 -1.52 0.87; O -1.49 0.32 1.68; O -1.30 -1.88 -0.01; O -0.15 -0.61 -2.35; O 2.36 0.82 1.36; Zr -1.63 2.28 0.58; O 2.56 1.06 -1.24; O -2.86 0.97 -0.70; Zr 1.12 2.73 -1.13; Zr 3.12 -0.65 0.06; Zr -2.17 0.02 -2.47; Zr -2.24 -1.62 1.90; Zr 0.19 -3.45 0.31; O -1.05 2.96 -1.52; O 0.70 1.81 -2.97; Zr 1.86 0.11 -3.03"}, "cell 2": {"from_its_crystal_eV": 1.42, "film's_bonds_changed": {"broken": {"Zr–O": 3}, "made": {"Zr–O": 4}}, "neighbours_Å": "O 2.01, O 2.01, O 2.07, O 2.12, O 2.13, O 2.43", "guest's_Bader_charge_e": 1.35, "cell's_moment_μB": 0, "atoms_within_3.6_Å_of_the_guest_xyz": "O -1.46 -0.95 0.99; O -1.36 1.49 0.02; O 0.79 -0.12 1.91; O 0.91 -1.69 -0.90; O 1.92 0.87 -0.27; O -0.08 0.49 -2.38; O 0.16 2.86 -1.33; Zr -2.58 0.85 1.64; Zr -0.31 -1.60 -2.74; Zr 2.97 -1.00 -0.66; Zr 2.29 1.28 1.90; Zr 1.74 1.65 -2.19; Zr -0.32 -1.37 2.99; O 0.21 -2.97 1.69; Zr -1.58 2.08 -2.30; Zr -0.65 3.46 0.51"}, "cell 3": {"from_its_crystal_eV": 1.37, "film's_bonds_changed": {"made": {"Zr–O": 1}}, "neighbours_Å": "O 2.10, O 2.15, Zr 2.89, Zr 3.07", "guest's_Bader_charge_e": 0.35, "cell's_moment_μB": 0, "highest_filled_level": {"over_the_film's_valence_edge_eV": 1.92, "share_on_the_guest": 0.37}, "atoms_within_3.6_Å_of_the_guest_xyz": "O -0.93 -0.54 -1.80; O -0.68 -1.97 0.53; O 2.10 -1.46 -0.36; O -1.11 0.96 2.28; Zr 2.21 1.73 -0.70; O 2.45 0.90 1.37; Zr 0.57 2.10 2.16; O 0.63 3.03 0.01; O -2.15 2.26 0.14; Zr -2.31 -1.85 -1.02; Zr 0.96 -3.15 -0.02; O 0.54 2.08 -2.54; Zr -1.01 3.04 -1.34; Zr -0.08 0.11 -3.50"}}}, "+2": {"mean_from_its_crystal_eV": {"r²SCAN": -1.37, "r²SCAN+rVV10": -1.52, "PBEsol": -1.11}, "mean_from_the_free_atom_eV": {"r²SCAN": -2.84, "r²SCAN+rVV10": -3.2, "PBEsol": -2.69, "HSE06": -2.85, "DD-PBE0": -2.76}, "r²SCAN_lowest_sites": {"cell 1": {"from_its_crystal_eV": -1.13, "charge_correction_in_that_eV": 0.28, "film's_bonds_changed": {"broken": {"Zr–O": 1}}, "neighbours_Å": "O 1.90, O 1.98, O 2.00, O 2.16, O 2.38", "guest's_Bader_charge_e": 1.33, "cell's_moment_μB": 0, "atoms_within_3.6_Å_of_the_guest_xyz": "O -0.39 1.80 -0.49; O -1.34 -1.46 0.07; O 1.40 -1.09 0.92; O -0.12 -0.18 -2.15; O -1.38 0.73 1.79; O 2.28 1.28 1.42; Zr 0.19 -3.05 0.39; Zr 3.13 -0.16 0.10; O 2.49 1.57 -1.18; Zr -2.16 0.55 -2.27; O 0.87 -2.68 -1.57; Zr -2.25 -1.16 2.02; Zr -1.75 2.66 0.81; O -3.01 1.36 -0.49; O 2.84 -0.88 -1.77; Zr 1.03 3.20 -1.05; Zr 1.83 0.60 -2.97"}, "cell 2": {"from_its_crystal_eV": -1.47, "charge_correction_in_that_eV": 0.3, "film's_bonds_changed": "none", "neighbours_Å": "O 2.00, O 2.02, O 2.03, O 2.14", "guest's_Bader_charge_e": 1.35, "cell's_moment_μB": 0, "atoms_within_3.6_Å_of_the_guest_xyz": "O -1.40 -1.11 -0.89; O -0.89 1.73 0.53; O 0.45 -0.61 1.88; O 2.10 -0.35 -0.24; O 1.14 2.02 -1.44; O 0.69 -0.53 -2.61; Zr 2.48 -0.30 1.83; Zr -1.40 -0.73 -2.90; O 2.49 1.87 1.25; Zr -0.19 3.35 -0.66; Zr -2.47 1.54 1.82; Zr -0.09 -2.53 2.39; Zr 2.41 -1.57 -1.96; O 0.94 -2.99 -1.55; O -3.36 -0.17 0.99"}, "cell 3": {"from_its_crystal_eV": -1.5, "charge_correction_in_that_eV": 0.09, "film's_bonds_changed": {"broken": {"Zr–O": 11}, "made": {"Zr–O": 11}}, "neighbours_Å": "O 1.90, O 1.93, O 1.97, O 2.22", "guest's_Bader_charge_e": 1.34, "cell's_moment_μB": 0, "atoms_within_3.6_Å_of_the_guest_xyz": "O 0.97 -1.53 -0.59; O 0.31 -0.37 1.87; O -0.25 1.89 -0.48; O -0.90 -0.36 -1.99; O -2.30 0.54 1.57; Zr -2.09 1.39 -1.57; O 1.69 0.86 -2.32; O 2.48 1.48 0.85; Zr 1.80 2.41 -0.90; O -1.65 -2.37 1.35; Zr -0.09 -2.39 -2.13; Zr -0.83 0.89 3.19; Zr 2.35 0.23 2.52; O -0.77 2.77 2.15"}}}}, "charges_with_no_value": {"+1": "In r²SCAN an electron lies in the film, away from the guest, in most or all of the cells."}, "doubts": ["Some of these results are doubtful; see the notes after them."], "notes_on_the_results": {"doubts": ["At charge 0 in cell 2, in r²SCAN, r²SCAN+rVV10, PBEsol, HSE06 and DD-PBE0, an electron lies in the film, away from the guest."]}, "run_times": ["the guest's starting places, by geometry alone, 3 runs: 7 to 8 s each on 4 vCPUs (Intel Xeon).", "relaxations with a learned potential, and not DFT, 18 runs (109 atoms): 5 to 20 s each on one shared H100.", "relaxations at each charge, in r²SCAN at the searches' cutoff, in our DFT code, 3 runs (109 atoms): 1,019 to 1,337 s each on 8 vCPUs (Intel Xeon).", "relaxations at each charge, in r²SCAN at the searches' cutoff, in our DFT code, 6 runs (109 atoms): 115 to 402 s each on 4 vCPUs (AMD EPYC).", "single points in r²SCAN, then r²SCAN+rVV10, then PBEsol, with the search for lower states, in our DFT code, 9 runs (108 to 109 atoms): 92 to 679 s each on 8 vCPUs (AMD EPYC, AMD EPYC 9755, Intel Xeon).", "single points in HSE06, then DD-PBE0, with the search for lower states, in our DFT code, 3 runs (108 atoms): 14 to 18 s each on one H200.", "relaxations of the film with the guest taken out, in r²SCAN at the searches' cutoff, in our DFT code, 4 runs (108 atoms): 130 to 1,048 s each on 4 vCPUs (AMD EPYC, Intel Xeon).", "single points in r²SCAN, with the search for lower states, in our DFT code, 3 runs (108 atoms): 80 to 137 s each on 8 vCPUs (AMD EPYC 9755, Intel Xeon).", "single points in HSE06, then DD-PBE0, with the search for lower states, in our DFT code, 6 runs (109 atoms): 15 to 50 s each on one H100.", "the free atom in r²SCAN, in our DFT code (1 atoms): 19 s on 8 vCPUs (AMD EPYC).", "the free atom in r²SCAN+rVV10, in our DFT code (1 atoms): 18 s on 8 vCPUs (AMD EPYC).", "the free atom in PBEsol, in our DFT code (1 atoms): 8 s on 8 vCPUs (AMD EPYC).", "the free atom in HSE06, in our DFT code (1 atoms): 29 s on 8 vCPUs (AMD EPYC).", "the free atom in DD-PBE0, in our DFT code (1 atoms): 127 s on 8 vCPUs (Intel Xeon).", "the guest's own crystal, relaxed in r²SCAN, in our DFT code (2 atoms): 11 s on 8 vCPUs (AMD EPYC).", "the guest's own crystal, relaxed in r²SCAN+rVV10, in our DFT code (2 atoms): 12 s on 8 vCPUs (AMD EPYC).", "the guest's own crystal, relaxed in PBEsol, in our DFT code (2 atoms): 8 s on 8 vCPUs (AMD EPYC)."]}